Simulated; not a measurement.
{"formula": "Rb2Hg2PdCl8", "space_group": "C2/m", "property": "electronic permittivity and Born charges", "method": {"name": "HSE06 perturbation theory, with the ions held, on the structure from r²SCAN+rVV10", "program": "dft", "known_error": "In our tests of HSE06 on 19 crystals without moments, the electronic permittivity was typically 2% from the measured one, and at worst 35% too low."}, "notes": ["The indices and the reflectance, at normal incidence, hold well below the gap and above the vibrations, and the polarisability is by Clausius and Mossotti's relation. A single permittivity is a mean over directions, and the single index and the reflectance follow from the mean electronic permittivity. The principal indices are listed lowest first, and the birefringence is their spread.", "Tensors have x along a and y in the plane of a and b, and a Born tensor is that of the atom at its site's listed position, with a row for each direction of the field. An element's sites are numbered in the structure's order.", "The structure's stability wasn't tested in HSE06.", "The values leave out spin–orbit coupling.", "The remaining notes are on the crystal's structure and ground state.", "In our tests on compounds of Rh, Ir, Pd, Pt or Au with oxygen or a halogen, the gap in r²SCAN+rVV10 was typically 30 to 50% narrower than HSE06's, which may itself be too wide."], "caution": "Some of these results are doubtful; see the notes after them.", "values": {"electronic_permittivity": 3.24, "refractive_index": 1.8, "principal_refractive_indices": [1.74, 1.746, 1.907], "birefringence": 0.167, "reflectance_below_the_gap": 0.082, "electronic_polarisability_Å3_per_formula_unit": 35.6, "electronic_permittivity_tensor": [[3.38, 0, 0.3], [0, 3.05, 0], [0.3, 0, 3.29]], "born_charges_e": [{"site": "Rb", "mean": 1.29, "tensor": [[1.4, 0, -0.07], [0, 1.28, 0], [-0.04, 0, 1.19]]}, {"site": "Hg", "mean": 2.06, "tensor": [[2.33, 0, 0.14], [0, 1.4, 0], [-0.01, 0, 2.44]]}, {"site": "Pd", "mean": 1.06, "tensor": [[0.7, 0, 0.63], [0, 1.26, 0], [0.69, 0, 1.22]]}, {"site": "Cl1", "mean": -0.95, "tensor": [[-1.24, 0, 0.12], [0, -0.57, 0], [0.18, 0, -1.05]]}, {"site": "Cl2", "mean": -1.05, "tensor": [[-1.28, 0, -0.35], [0, -0.92, 0], [-0.4, 0, -0.95]]}, {"site": "Cl3", "mean": -0.94, "tensor": [[-0.78, -0.32, -0.08], [-0.33, -0.92, -0.14], [-0.04, -0.15, -1.12]]}]}, "structure": {"cell": {"a": 11.426, "b": 6.698, "c": 9.665, "beta": 109.36}, "sites": [["Rb", "4i", 0.3969, 0, 0.172], ["Hg", "4i", 0.1335, 0, 0.4015], ["Pd", "2a", 0, 0, 0], ["Cl", "4i", 0.0844, 0, 0.6937], ["Cl", "4i", 0.3503, 0, 0.5051], ["Cl", "8j", 0.1341, 0.2412, 0.1361]], "relaxed_in": "r²SCAN+rVV10", "starting_structure": "a calculated one from the Materials Project"}, "ground_state": {"method": "r²SCAN+rVV10", "program": "dft", "energy_above_hull_meV_per_atom": 0, "magnetic_order": "none"}, "notes_on_the_results": {"notes": ["Those differ slightly, which adds to the error of any difference between the runs, and can by itself fail a check.", "The field's k-mesh was a little too coarse. So HSE06's response is corrected by two thirds of the change that r²SCAN shows from that mesh to a converged one, since HSE06's electronic permittivity changed by about that share in our tests. Uncorrected, the mean electronic permittivity is 3.21."]}, "run_times": {"this_property": ["HSE06 single point (13 atoms, 15 k-points): 13 s on 16 vCPUs (AMD EPYC).", "HSE06 DFPT permittivity and Born charges with their ground state (13 atoms, 15 k-points): 12 min on 16 vCPUs (AMD EPYC).", "r²SCAN DFPT permittivity and Born charges with their ground state (13 atoms, 15 k-points): 43 s on 16 vCPUs (AMD EPYC).", "r²SCAN DFPT permittivity and Born charges with their ground state (13 atoms, 48 k-points, further k-points of its own for the field's response): 20 s on 16 vCPUs (AMD EPYC).", "Together these used 3.4 vCPU-hours."]}}